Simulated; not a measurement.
{"formula": "Na4Yb2GeP4", "space_group": "Cc", "property": "electric field gradients and quadrupole couplings", "method": {"name": "r²SCAN", "program": "dft", "known_error": "In our tests on 74 crystals, none a known magnet or with a U, 83 quadrupole couplings lay typically 10% from the measured ones, but small ones can be far off, and in four salts with nearly degenerate d orbitals Fe's Mössbauer splittings were mostly 1.6 to 3 times too large."}, "notes": ["The gradients are for atoms at rest. Vzz is the tensor's principal value of largest size. A coupling is the size of eQVzz/h, for the isotope's tabulated quadrupole moment Q (Stone, IAEA, INDC(NDS)-0833, 2021). A site's number counts its element's sites in the structure's order.", "Spin–orbit coupling is left out, which can move the gradients at and beside Yb. In our tests it moved some heavy elements' by next to nothing, and Bi's in Bi₂Se₃ by over half.", "At Ge, P1, P2, P3 and P4, a coarser mesh of k-points may change the gradient by up to a quarter, or by 0.04 × 10²¹ V/m² where it is small.", "The gradients are those of the magnetic state, whose order, uneven filling of the orbitals or slight distortion can give a site a gradient or an asymmetry that the structure's symmetry forbids. Where it makes a site's atoms differ, the largest is given. An NQR line leaves out the hyperfine field of that order, which would split it.", "The remaining notes are on the crystal's structure and ground state.", "r²SCAN binds trivalent Yb too weakly, by about 0.6 eV for each Yb atom beyond its usual error, and divalent YbCl₂ by 0.4, in our tests against measurement.", "r²SCAN puts ytterbium's filled 4f states too high, which often closes a gap, and then makes its magnetic order unreliable."], "caution": "Some of these results are doubtful; see the notes after them.", "structure": {"cell": {"a": 9.189, "b": 15.804, "c": 6.887, "beta": 93.15}, "sites": [["Na", "4a", 0, 0.0716, 0], ["Na", "4a", 0.0859, 0.2335, 0.7159], ["Na", "4a", 0.0914, 0.4259, 0.5641], ["Na", "4a", 0.2993, 0.3575, 0.0326], ["Yb", "4a", 0.0033, 0.2635, 0.2212], ["Yb", "4a", 0.29, 0.0224, 0.7113], ["Ge", "4a", 0.2979, 0.1658, 0.3288], ["P", "4a", 0.0012, 0.4077, 0.9666], ["P", "4a", 0.0837, 0.0939, 0.4156], ["P", "4a", 0.2896, 0.3047, 0.4369], ["P", "4a", 0.3031, 0.1595, 0.9822]], "relaxed_in": "r²SCAN", "starting_structure": "a guess, made by putting other elements into another crystal's structure, and relaxing or resizing it with learned potentials"}, "values": {"sites": {"Na1": {"Vzz_1e21_V_per_m2": -1.29, "asymmetry": 0.72, "Vzz_axis": "at 15° to its shortest bond (to P)", "isotope": "23Na", "quadrupole_coupling_size_MHz": 3.24, "highest_NQR_line_MHz": 1.76}, "Na2": {"Vzz_1e21_V_per_m2": 0.37, "asymmetry": 0.88, "Vzz_axis": "at 86° to its shortest bond (to P)", "isotope": "23Na", "quadrupole_coupling_size_MHz": 0.936, "highest_NQR_line_MHz": 0.525}, "Na3": {"Vzz_1e21_V_per_m2": -0.86, "asymmetry": 0.73, "Vzz_axis": "at 13° to its shortest bond (to P)", "isotope": "23Na", "quadrupole_coupling_size_MHz": 2.16, "highest_NQR_line_MHz": 1.17}, "Na4": {"Vzz_1e21_V_per_m2": 0.99, "asymmetry": 0.86, "Vzz_axis": "at 81° to its shortest bond (to P)", "isotope": "23Na", "quadrupole_coupling_size_MHz": 2.5, "highest_NQR_line_MHz": 1.39}, "Yb1": {"Vzz_1e21_V_per_m2": null}, "Yb2": {"Vzz_1e21_V_per_m2": null}, "Ge": {"Vzz_1e21_V_per_m2": -3.4, "asymmetry": 0.83, "isotope": "73Ge", "quadrupole_coupling_size_MHz": 16.1, "highest_NQR_line_MHz": 2.52}, "P1": {"Vzz_1e21_V_per_m2": 8.21, "asymmetry": 0.05}, "P2": {"Vzz_1e21_V_per_m2": 7.7, "asymmetry": 0.13}, "P3": {"Vzz_1e21_V_per_m2": 8.49, "asymmetry": 0.14}, "P4": {"Vzz_1e21_V_per_m2": 6.22, "asymmetry": 0.14}}}, "ground_state": {"method": "r²SCAN", "program": "dft", "energy_above_hull_meV_per_atom": 35, "magnetic_order": "ferromagnetic", "kind_of_order_is_decided_in_this_method": false}, "notes_on_the_results": {"notes": ["In 10²¹ V/m², Vzz comes out as +9.8 (asymmetry 0.05) at Yb1 and +6.7 (asymmetry 0.91) at Yb2. That isn't given as a value, since the f shell may be partly filled, and this calculation can't be relied on for which of its orbitals are filled.", "Where the asymmetry is near 1, Vzz's sign and axis say little.", "The remaining notes are on the crystal's structure and ground state.", "The magnetic order is undecided, since no order with opposed spins was tried. DFT often gives a metal weak moments that the real one lacks, so this one's may not be real.", "Spin–orbit coupling takes the ground state's density of states at the Fermi level from 0.40 to 1.70 per eV per atom. So large a change may come from a sharp peak, and is then unreliable.", "The moments vanish in a run with spin–orbit coupling, so the magnetic order that is given may exist only without it.", "Its moment on Yb probably comes from its 4f states lying too high, since divalent Yb has none."]}, "run_times": {"this_property": ["r²SCAN single point with electric field gradients, 2 runs (22 atoms, spin-polarised): 5.0 min (192 k-points) and 8.7 min (384 k-points) on 16 vCPUs (AMD EPYC)."]}}